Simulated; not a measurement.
{"formula": "ReH2Br6", "space_group": "P2_1/c", "property": "effective masses", "method": {"name": "r²SCAN+rVV10 without spin–orbit coupling or phonons, as the bare bands' conductivity masses, averaged over each edge's carriers at 300 K", "program": "The DFT code and BoltzTraP2 26.3.1"}, "notes": ["A carrier's mass is the harmonic mean over directions.", "The distance to the next band is the least at one k-point, among the states within 0.1 eV of the edge.", "Spin–orbit coupling on its heavy atoms can change the masses markedly.", "The moments are held in their order, which a real crystal may have lost at 300 K. Another order, even of nearly the same energy, can halve or double a heavy mass.", "Values are capped at 50 mₑ. A heavier mass is only rough, and the interpolation's noise can make it far too light.", "The remaining notes are on the crystal's structure and ground state.", "Without a U, the gap in r²SCAN+rVV10 of a compound with moments on an open d shell can be several times too narrow.", "With spin–orbit coupling a gap in r²SCAN+rVV10 is usually too narrow, so it needn't be nearer the real one than the gap without.", "The magnetic orders were compared without spin–orbit coupling, which is strong on Re, and can change which is lowest.", "r²SCAN+rVV10 can choose the wrong magnetic order, or give one to a crystal that really has none."], "caution": "Some of these results are doubtful; see the notes after them.", "values": {"electron_mass_mₑ": 9.5, "electron_masses_by_direction_mₑ": {"along b": 6.5, "at 25° from [101]": 6.7, "at 19° from [10−1]": "over 50"}, "electron_density_of_states_mass_mₑ": 7.9, "effective_density_of_conduction_states_at_300_K_per_cm3": 5.6e+20, "distance_to_the_next_conduction_band_of_its_spin_eV": 0.0, "hole_mass_mₑ": 7.7, "hole_masses_by_direction_mₑ": {"at 12° from [10−1]": 5.3, "along b": 9.5, "at 31° from [101]": 11}, "hole_density_of_states_mass_mₑ": 7.2, "effective_density_of_valence_states_at_300_K_per_cm3": 4.8e+20, "distance_to_the_next_valence_band_of_its_spin_eV": 0.0}, "structure": {"cell": {"a": 5.832, "b": 6.59, "c": 12.665, "beta": 115.61}, "sites": [["Re", "2a", 0, 0, 0], ["H", "4e", 0.4311, 0.2247, 0.9218], ["Br", "4e", 0.0622, 0.6621, 0.3395], ["Br", "4e", 0.2551, 0.1918, 0.4945], ["Br", "4e", 0.4012, 0.6641, 0.6532]], "relaxed_in": "r²SCAN+rVV10", "starting_structure": "a calculated one from the Alexandria database"}, "ground_state": {"method": "r²SCAN+rVV10", "program": "dft", "energy_above_hull_meV_per_atom": 21, "magnetic_order": "antiferromagnetic"}, "notes_on_the_results": {"notes": ["Electrons: 6.54 mₑ along b, 6.69 at 25° from [101] and 80 at 19° from [10−1], with a harmonic mean of 9.53. Their density-of-states mass, with all bands and valleys, is 7.90 mₑ. At the edge's own wavevector, the next band of its spin lies 0.14 eV higher. Among the states within 0.1 eV of the edge, that vertical distance falls to zero.", "The magnetic cell is twice as large as the crystal's primitive cell. That folds the bands, so the next band can be the same one, brought from another wavevector."], "on_the_method": {"known_error": "We have no test on magnets or on bands as narrow as its electrons' and holes', whose masses depend strongly on the functional, and whose real carriers often hop as small polarons."}}, "run_times": {"this_property": ["r²SCAN+rVV10 single point with band energies, 9 runs (36 atoms, 48 k-points, spin-polarised): from 30 s (bands at 1 k-point) to 4.2 min (bands at 160 k-points) on 16 vCPUs (Intel Xeon), summing to 21 min.", "BoltzTraP2, band interpolation and Boltzmann transport (36 atoms, 24 bands, 343 irreducible k-points): 10 s on 4 vCPUs (AMD EPYC).", "Together these used 5.7 vCPU-hours."]}}